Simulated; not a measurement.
{"formula": "CaSb2O6", "space_group": "P-31m", "property": "Mössbauer parameters", "of": {"nucleus": "121Sb"}, "method": {"name": "r²SCAN", "program": "dft", "known_error": "In our tests its isomer shifts missed 16 measured ones by 0.5 mm/s on average, and its quadrupole couplings missed 83 measured ones of various elements, three of them Sb's, by 10% in the median."}, "notes": ["The parameters are for atoms at rest. The coupling is eQVzz, for a tabulated quadrupole moment Q of −543 mb (Stone, IAEA, INDC(NDS)-0833, 2021).", "The isomer shift is against InSb, from the density at the nucleus by a straight line that is fitted to measured shifts. In our tests that line put InSb itself at +0.47 mm/s, and not at zero. How well it ranks similar crystals hasn't been tested.", "Spin–orbit coupling is left out, which can move the gradients at and beside Sb. In our tests it moved some heavy elements' by next to nothing, and Bi's in Bi₂Se₃ by over half.", "The remaining notes are on the crystal's structure and ground state.", "The gap in r²SCAN is typically 20 to 30% too narrow, by our tests."], "structure": {"cell": {"a": 5.257, "c": 5.031}, "sites": [["Ca", "1a", 0, 0, 0], ["Sb", "2d", "1/3", "2/3", 0.5], ["O", "6k", 0.3682, 0, 0.2832]], "relaxed_in": "r²SCAN", "starting_structure": "a measured one from the Crystallography Open Database"}, "values": {"sites": {"Sb": {"isomer_shift_mm_per_s": 8.04, "quadrupole_coupling_mm_per_s": -2.15, "Vzz_1e21_V_per_m2": 4.9, "asymmetry": 0, "Vzz_axis": "along c"}}}, "ground_state": {"method": "r²SCAN", "program": "dft", "energy_above_hull_meV_per_atom": 0, "magnetic_order": "none"}, "notes_on_the_results": {"notes": ["By Löwdin's projections, Sb's valence shell holds 0.99 s and 1.76 p electrons, of which the p orbital along the axis of Vzz holds 0.58 electrons, and the two across it 0.59 each on average. These counts move charge from anions to cations, so they compare only between sites with like neighbours, and to about 0.03 electron. So small an imbalance says little about the gradient. In a few test crystals an s electron was worth about −19 mm/s of shift, and a p electron +1."]}, "run_times": {"this_property": ["r²SCAN single point with electric field gradients (9 atoms, 392 k-points): 5 s on 4 vCPUs (AMD EPYC).", "r²SCAN single point (9 atoms, 392 k-points): 8 s on 4 vCPUs (AMD EPYC).", "Together these used 52 vCPU-seconds."]}}